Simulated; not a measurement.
{"formula": "C6H5NO4S", "space_group": "P2_1/c", "property": "refractive index and optical absorption", "method": {"name": "r²SCAN+rVV10 by independent particles, moved to HSE06's gap, without excitons, local fields, phonons or spin–orbit coupling", "program": "dft", "known_error": "In our tests on three crystals of molecules or rare-gas atoms the refractive index was 6 to 9% too high, partly because their relaxed cells are denser than the measured ones."}, "notes": ["Local fields, which are strong in a molecule or a molecular ion, would lower the index most along its bonds, and can halve the birefringence, though they hardly changed a carbonate's.", "The onsets rest on HSE06's gap, which is too narrow in such crystals, and leave out excitons, which lower a real edge and so take back much of that error, or reverse it. In our two tests, that gap lay 0.3 and 0.4 eV above the measured edge of absorption.", "Coordinates of k are in the reciprocal axes of the conventional cell.", "The remaining notes are on the crystal's structure and ground state.", "In a crystal of molecules, the gap in r²SCAN+rVV10 was typically 35 to 45% narrower than by G₀W₀ in our tests."], "structure": {"cell": {"a": 4.637, "b": 5.701, "c": 26.866, "beta": 94.94}, "sites": [["C", "4e", 0.0484, 0.1604, 0.3713], ["C", "4e", 0.1444, 0.02, 0.6183], ["C", "4e", 0.1526, 0.1398, 0.325], ["C", "4e", 0.1559, 0.2536, 0.0392], ["C", "4e", 0.1801, 0.1723, 0.6586], ["C", "4e", 0.2808, 0.0447, 0.5703], ["H", "4e", 0.1096, 0.1971, 0.8966], ["H", "4e", 0.2068, 0.0686, 0.9818], ["H", "4e", 0.2513, 0.6157, 0.0481], ["H", "4e", 0.305, 0.2545, 0.3088], ["H", "4e", 0.514, 0.0745, 0.5762], ["O", "4e", 0.0613, 0.6461, 0.4508], ["O", "4e", 0.2982, 0.2084, 1.0001], ["O", "4e", 0.3744, 0.0231, 0.2042], ["O", "4e", 0.4773, 0.0597, 0.1269], ["N", "4e", 0.3532, 0.1258, 0.1633], ["S", "4e", 0.0156, 0.5957, 0.7924]], "relaxed_in": "r²SCAN+rVV10", "starting_structure": "a measured one from the Crystallography Open Database"}, "values": {"refractive_index_at_long_wavelengths": 1.85, "electronic_permittivity": 3.42, "refractive_index_at_589_nm": 1.94, "refractive_index_at_589_nm_by_polarisation": {"at 33° from a": 1.77, "along b": 1.99, "at 28° from c": 2.04}, "birefringence_at_long_wavelengths": 0.264, "birefringence_at_589_nm": 0.274, "abbe_number": 11, "onset_of_direct_absorption_at_1_per_μm_eV": 3.33, "onset_above_band_gap_eV": 0.0, "onset_of_direct_absorption_at_10_per_μm_eV": 3.46, "direct_absorption_at_589_nm_per_μm": 0, "efficiency_of_an_ideal_solar_cell_0.5_μm_thick_by_direct_absorption_percent": 2.1}, "ground_state": {"method": "r²SCAN+rVV10", "program": "dft", "energy_above_hull_meV_per_atom": 391, "magnetic_order": "none"}, "notes_on_the_results": {"notes": ["Every transition is moved up by 0.74 eV, which makes the least direct gap 3.33 eV, as in HSE06. That is also its band gap.", "The transition across r²SCAN+rVV10's least direct gap, at the zone-boundary point k = (0.5, 0, 0), is allowed: its Kane energy 2|p|²/m is 1.23 eV, as a mean over polarisations. Several states lie at each end, and the Kane energy is summed over those at one end.", "Some polarisation reaches 1 per μm at 3.33 eV, and at 3.68 eV all of them do, a spread of 0.35 eV. The first polarisation lies along b and the last at 3° from c, 90° apart.", "Up to 10 eV, the mean ε₂, smoothed by 0.1 eV, has peaks of 5.7 at 3.9 eV, 2.7 at 5.3 eV, 1.9 at 6.3 eV and 4.2 at 7.8 eV.", "The remaining notes are on the crystal's structure and ground state.", "Its volume ends 5% smaller than in the measured structure from which it began. The calculation leaves out thermal and zero-point expansion."]}, "run_times": {"this_property": ["HSE06 single point with band energies (68 atoms, 18 k-points, bands at 7 k-points): 63 s on 32 vCPUs (Intel Xeon).", "r²SCAN+rVV10 single point with independent-particle optics (68 atoms, 30 k-points, 296 bands, k·p interpolation between the k-points): 67 s on 16 vCPUs (Intel Xeon).", "r²SCAN+rVV10 single point with independent-particle optics (68 atoms, 30 k-points, 1 k-point for the optics, 96 empty bands): 39 s on 16 vCPUs (Intel Xeon).", "Together these used 62 vCPU-minutes."]}}